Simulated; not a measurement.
{"formula": "Cu2ZnO4", "space_group": "Fd-3m", "property": "lattice thermal conductivity", "of": {"temperature_K": 300}, "method": {"name": "the phonons' Boltzmann equation with three-phonon, four-phonon and isotope scattering but none by spins, and wave-like tunnelling between branches, on forces from r²SCAN", "program": "The DFT code, phono3py 4.13 and FourPhonon 1.3, with our own scripts for the force constants", "known_error": "In our test of r²SCAN near 300 K on 44 crystals that are bonded in three dimensions, it lay typically 13% above single crystals' measured values and 50% above polycrystals', and one in ten was off by a factor of 2. None of those was a metal or a magnet, or held hydrogen."}, "notes": ["The crystal is taken as perfectly ordered, and any mixing of its elements on one kind of site, as in a solid solution, would usually lower the conductivity, and greatly if their masses differ widely.", "The conductivity is a mean over directions, for the perfect lattice as it is at 0 K, whether or not that survives to this temperature.", "The forces are those of the ferromagnetic state that was calculated, at 0 K. Heat that the spins carry is left out, and so is their scattering of phonons. That scattering would lower the lattice's part, above all where the spins are disordered. In our test at 300 K, MnF₂, MnO and MnTe, and NiO and Fe₂O₃ with a U, came out at 0.7 to 1.4 times their measured conductivities, but Cr₂O₃ at 3.4 times.", "The strongest bonds set the cubic forces' share, which says little of a loosely held atom.", "The carriers' medians are weighted by the heat that each mode carries, and that of the free path needn't be the product of the other two. These medians follow whichever modes still carry the heat, so more scattering can raise them.", "Branches are counted from the lowest at each wavevector.", "The phonons' mesh has 729 wavevectors, and a listed mode's share of the heat is that of all its equivalent wavevectors together. The modes nearest Γ also stand for the longer waves that the mesh misses, so their shares, and those of the lowest frequencies, depend on the mesh.", "Tunnelling between branches is in the conductivity, and is left out of the shares of the heat and of the medians. Tunnelling isn't calculated again for any figure in grains, with one isotope or without four-phonon scattering.", "The grains' walls are taken to scatter every phonon.", "The heat capacity and the diffusivity too are the vibrations' alone.", "Wavevectors q are in the reciprocal axes of the conventional cell.", "The remaining notes are on the crystal's structure and ground state.", "A non-collinear magnetic order, of which none was calculated, may be lower.", "r²SCAN can choose the wrong magnetic order, or give one to a crystal that really has none."], "caution": "Some of these results are doubtful; see the notes after them.", "values": {"conductivity_W_per_m_K": 36, "isotopically_pure_conductivity_W_per_m_K": 37, "conductivity_in_100_nm_grains_W_per_m_K": 14, "lattice_thermal_diffusivity_mm2_per_s": 12, "isochoric_heat_capacity_MJ_per_m3_K": 3.14, "heat_carriers": {"median_free_path_nm": 180, "median_speed_km_per_s": 3.4, "median_lifetime_ps": 44, "percent_of_heat_capacity_that_carries_half_the_heat": 0.86}, "frequency_below_which_heat_is_carried_cm-1": {"50%": 71, "90%": 200}, "percent_of_heat_by_frequency_cm-1": {"0 to 25": 9, "25 to 50": 15, "50 to 75": 30, "75 to 100": 19, "100 to 125": 9, "125 to 150": 5, "150 to 175": 1, "175 to 200": 2, "200 to 225": 4, "225 to 250": 2, "over 250": 4}, "percent_of_heat_by_branch": {"1": 28, "2": 34, "3": 25, "4": 1, "5": 1, "6": 0, "7 to 42": 13}, "modes_that_carry_the_most_heat": [{"branch": 3, "at": "q = (1/9, 1/9, 1/9)", "equivalent_wavevectors": 8, "frequency_cm-1": 54, "speed_km_per_s": 6.9, "lifetime_ps": 100, "percent_of_heat": 8.0}, {"branch": 1, "at": "q = (1/9, 1/9, 1/9)", "equivalent_wavevectors": 8, "frequency_cm-1": 25, "speed_km_per_s": 3.2, "lifetime_ps": 270, "percent_of_heat": 4.5}, {"branch": 2, "at": "q = (1/9, 1/9, 1/9)", "equivalent_wavevectors": 8, "frequency_cm-1": 25, "speed_km_per_s": 3.2, "lifetime_ps": 270, "percent_of_heat": 4.5}, {"branch": 2, "at": "q = (2/9, 0, 0)", "equivalent_wavevectors": 6, "frequency_cm-1": 34, "speed_km_per_s": 3.7, "lifetime_ps": 280, "percent_of_heat": 4.3}, {"branch": 1, "at": "q = (2/9, 0, 0)", "equivalent_wavevectors": 6, "frequency_cm-1": 34, "speed_km_per_s": 3.7, "lifetime_ps": 280, "percent_of_heat": 4.3}, {"branch": 3, "at": "q = (1/3, 1/9, 1/9)", "equivalent_wavevectors": 24, "frequency_cm-1": 98, "speed_km_per_s": 6.2, "lifetime_ps": 30, "percent_of_heat": 3.9}, {"branch": 3, "at": "q = (2/9, 0, 0)", "equivalent_wavevectors": 6, "frequency_cm-1": 58, "speed_km_per_s": 6.4, "lifetime_ps": 84, "percent_of_heat": 3.9}, {"branch": 2, "at": "q = (1/3, 1/9, 1/9)", "equivalent_wavevectors": 24, "frequency_cm-1": 53, "speed_km_per_s": 3.4, "lifetime_ps": 93, "percent_of_heat": 3.8}], "heat_capacity_weighted_anharmonic_linewidth_percent_of_frequency": 0.65, "cubic_forces_at_classical_thermal_displacements_percent_of_harmonic": 18, "four_phonon_percent_of_heat_carrying_phonons_scattering": 5, "tunnelling_percent_of_conductivity": 1}, "structure": {"origin_choice": 2, "cell": {"a": 8.268}, "sites": [["Cu", "16c", 0, 0, 0], ["Zn", "8b", 0.375, 0.375, 0.375], ["O", "32e", 0.239, 0.239, 0.239]], "relaxed_in": "r²SCAN", "starting_structure": "a calculated one from the Materials Project"}, "ground_state": {"method": "r²SCAN", "program": "dft", "energy_above_hull_meV_per_atom": 0, "magnetic_order": "ferromagnetic"}, "notes_on_the_results": {"notes": ["The force constants were fitted to the forces in 44 randomly displaced supercells, without the long-range forces of Born charges, which couldn't be calculated.", "The conductivity would be 5% higher without four-phonon scattering, and unchanged in the relaxation-time approximation.", "Our own correction for the longest sound waves, which phono3py's mesh samples poorly, gives 15% of the conductivity.", "A separate calculation of its harmonic spectrum, by frozen waves, found no imaginary mode at its own wavevectors.", "The remaining notes are on the crystal's structure and ground state.", "Without a U, the gap in r²SCAN of a compound with moments on an open d shell can be several times too narrow."]}, "run_times": {"this_property": ["Drawing of randomly displaced supercells: 1 s on 4 vCPUs (Intel Xeon).", "r²SCAN single point, 48 runs (spin-polarised): from 36 s (42 atoms, 45 k-points) to 3.4 min (70 atoms, 72 k-points) on 16 vCPUs (AMD EPYC), summing to 61 min.", "PBEsol+U single point, 13 runs (14 atoms, spin-polarised): from 3 s (4×4×4 k-mesh, light settings) to 9 s (9×9×9 k-mesh) on 4 vCPUs (AMD EPYC), summing to 81 s.", "PBEsol+U search for the lowest filling of the orbitals, 2 runs (14 atoms, 16 k-points, spin-polarised, light settings): 2 to 20 s each on 4 vCPUs (AMD EPYC).", "PBEsol+U relaxation (14 atoms, 7×7×7 k-mesh, spin-polarised, 5 steps): 8 s on 16 vCPUs (AMD EPYC).", "PBEsol+U single point with band energies, 2 runs (14 atoms, 9×9×9 k-mesh, spin-polarised): 10 s (bands at 68 k-points) and 12 s (bands at 184 k-points) on 16 vCPUs (AMD EPYC).", "PBEsol+U single point with band energies (14 atoms, 9×9×9 k-mesh, bands at 9 k-points, spin-polarised): 9 s on 4 vCPUs (AMD EPYC).", "phono3py and FourPhonon, phonon Boltzmann transport with three-phonon scattering and randomly sampled four-phonon processes, after a fit of force constants to given forces (14 atoms, 729 three-phonon q-points): 70 s on 16 vCPUs (AMD EPYC).", "Together these used 17 vCPU-hours."]}}